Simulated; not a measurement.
{"formula": "InGaP2", "space_group": "I-42d", "property": "surface energy and band edges", "of": {"face": "(1 0 1)", "termination": "half a plane of P, with In at 0.63 Å beneath it as cut"}, "method": {"name": "r²SCAN on a slab, with HSE06 for the band edges that are marked so", "program": "dft", "known_error": "In our tests on ten faces, ionisation energies were on average 0.4 eV off in HSE06 and 0.8 in r²SCAN, and up to 1.1 and 1.7 too low (MgO), and seven faces' affinities 0.3 and 0.4 eV off on average, and up to 0.9 and 1.2; the surface energy is untested."}, "notes": ["The cut leaves half of one plane on each side, and a face that ends in a whole plane can have very different values.", "The cut breaks 8.3 In–P (2.55 Å) and 2.8 Ga–P (2.37 Å) bonds per nm², for the two new faces together.", "The slab is bare and stoichiometric. A learned potential (PET-OMat) chose its cut and starting positions, from which r²SCAN relaxed it, with its middle held. A reconstruction may have been missed.", "The remaining notes are on the crystal's structure and ground state.", "The gap in r²SCAN is typically 20 to 30% too narrow, by our tests."], "caution": "Some of these results are doubtful; see the notes after them.", "structure": {"cell": {"a": 5.69, "c": 11.279}, "sites": [["In", "4a", 0, 0, 0], ["Ga", "4b", 0, 0, 0.5], ["P", "8d", 0.2771, 0.25, 0.125]], "relaxed_in": "r²SCAN", "starting_structure": "a calculated one from the Alexandria database", "slab": {"atoms": 64, "thickness_A": 20.3, "surface_cell": {"a": 5.69, "b": 12.63, "gamma": 90.0}}}, "values": {"surface_energy_J_per_m2": 1.03, "ionisation_energy_eV": 5.08, "electron_affinity_eV": 3.48, "ionisation_energy_hse06_eV": 5.26, "electron_affinity_hse06_eV": 3.29, "gap_at_face_eV": 1.6, "tensile_surface_stress_averaged_over_directions_N_per_m": 1.8, "outer_atoms_move_out_from_slab_middle_A": {"P": -0.35}}, "ground_state": {"method": "r²SCAN", "program": "dft", "energy_above_hull_meV_per_atom": 12, "magnetic_order": "none"}, "notes_on_the_results": {"notes": ["Relaxing forms new P–P bonds of 2.29 Å.", "It moves In atoms by up to 1.2 Å, so the values are of a face that has rearranged, and may no longer end as it was cut.", "The remaining notes are on the crystal's structure and ground state.", "Learned potentials relaxed some other structures of this formula and put them higher, and DFT didn't calculate them, so one may still be lower."]}, "run_times": {"this_property": ["The learned potential PET-OMat, first guess at the structure, which DFT may not use (8 atoms): 7 s on 4 vCPUs (AMD EPYC).", "The learned potential PET-OMat, screening and relaxations of candidate slabs, 4 runs (at most 128 atoms): from 57 s (1 face) to 6.8 min (13 faces) on 16 vCPUs (AMD EPYC), summing to 10 min.", "r²SCAN relaxation in a fixed cell, 6 runs (cell with vacuum): from 16 s (24 atoms, 9 k-points, 5 steps) to 44 s (64 atoms, 6 k-points, 6 steps) on 16 vCPUs, summing to 3.2 min.", "r²SCAN single point, 8 runs: from 8 s (8 atoms, 54 k-points) to 32 s (48 atoms, 4 k-points, cell with vacuum) on 4 vCPUs (AMD EPYC), summing to 2.9 min.", "r²SCAN single point, 10 runs: from 17 s (40 atoms, 9 k-points, cell with vacuum) to 2.2 min (64 atoms, 49 k-points, cell with vacuum) on 16 vCPUs (AMD EPYC), summing to 7.1 min.", "r²SCAN single point with band energies, 3 runs (cell with vacuum): from 41 s (40 atoms, 9 k-points, bands at 20 k-points) to 1.7 min (64 atoms, 8 k-points, bands at 18 k-points) on 16 vCPUs (AMD EPYC), summing to 3.7 min.", "r²SCAN single point with band energies (8 atoms, 75 k-points, bands at 1 k-point): 6 s on 4 vCPUs (AMD EPYC).", "HSE06 single point with band energies (8 atoms, 75 k-points, bands at 3 k-points): 14 s on 16 vCPUs (AMD EPYC).", "HSE06 single point, 3 runs (cell with vacuum): from 92 s (24 atoms, 4 k-points) to 18 min (48 atoms, 4 k-points) on 16 vCPUs (AMD EPYC), summing to 32 min.", "Together these used 15 vCPU-hours.", "These runs were for 4 cuts of its faces together."]}}